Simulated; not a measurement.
{"formula": "Y4Hf3O12", "space_group": "P-1", "property": "point defect", "of": {"defect": "O vacancy", "site": ["O", "2i", 0.3287, 0.423, 0.534]}, "method": {"name": "r²SCAN supercell at one k-point, searched from several starting structures in PBEsol, relaxed in VASP, given its energies by single points in our DFT code, corrected for its size, and set against HSE06's band edges", "program": "VASP 6.6.1 for the supercells' structures, with our DFT code for their energies, our DFT code for the band edges and the permittivity, and pydefect 0.10.1 for the correction", "known_error": "Seven anion vacancies' levels were 0.6 eV from measured ones on average; formation energies were 0.5 eV off for Schottky and Frenkel pairs, nearly all in halides, and a like calculation of neutral oxygen vacancies was 0.8 eV off. All those tests but the oxygen vacancies' had VASP's energies for the supercells, and not our DFT code's. The cells weren't relaxed again in our DFT code, which would usually change the energies only slightly. A capture's relaxation and emission peak are more sensitive to that."}, "notes": ["The remaining notes are on the crystal's structure and ground state.", "The gap in r²SCAN is typically 20 to 30% too narrow, by our tests."], "caution": "Some of these results are doubtful; see the notes after them.", "values": {"host_band_gap_eV": 6.12, "stable_charges": [2, 1, 0], "further_charges_may_be_stable": true, "transition_levels": [{"charges": "+2/+1", "above_valence_band_eV": 3.82, "below_conduction_band_eV": 2.29}, {"charges": "+1/0", "above_valence_band_eV": 4.22, "below_conduction_band_eV": 1.9}], "formation_energy_with_fermi_level_at_valence_band_top_eV": {"+2": -6.98, "+1": -3.16, "0": 1.06}, "formation_energy_with_fermi_level_in_mid_gap_eV": -0.86, "growth_for_these_energies": {"favours_the_defect": "most", "chemical_potentials_from_elements_at_0_K_eV": {"O": -5.76}, "in_equilibrium_with": ["solid Y₂O₃ from the Materials Project", "solid Hf₆O (structure by analogy)"]}, "opposite_growth": {"chemical_potentials_from_elements_at_0_K_eV": {"O": -1.1}, "in_equilibrium_with": ["O₂ gas at 1000 K and 1 bar"], "adds_to_formation_energy_eV": 4.66}, "unpaired_electrons": {"+2": 0, "+1": 1, "0": 0}, "capture_of_a_carrier": {"charge_before": 1, "captures": "hole", "zero_phonon_line_eV": 3.82, "relaxation_energy_eV": null, "mean_phonon_energy_meV": null, "huang_rhys_factor": null, "classical_barrier_to_nonradiative_capture_eV": null, "emission_peak_if_radiative_eV": null, "emission_width_at_300_K_eV": null}}, "structure": {"cell": {"a": 6.336, "b": 6.432, "c": 12.714, "alpha": 99.26, "beta": 99.21, "gamma": 99.31}, "sites": [["Y", "2i", 0.1139, 0.1332, 0.4016], ["Y", "2i", 0.1909, 0.3888, 0.6822], ["Y", "2i", 0.2045, 0.3902, 0.1815], ["Y", "2i", 0.358, 0.6951, 0.9483], ["Hf", "2i", 0.1073, 0.1426, 0.9055], ["Hf", "2i", 0.3525, 0.6708, 0.4476], ["Hf", "2i", 0.4911, 0.9929, 0.7467], ["O", "2i", 0.0647, 0.8337, 0.9622], ["O", "2i", 0.0698, 0.4129, 0.8426], ["O", "2i", 0.0916, 0.8182, 0.4615], ["O", "2i", 0.0952, 0.4338, 0.343], ["O", "2i", 0.1796, 0.0545, 0.7165], ["O", "2i", 0.1851, 0.0328, 0.2039], ["O", "2i", 0.3132, 0.402, 0.028], ["O", "2i", 0.3287, 0.423, 0.534], ["O", "2i", 0.4223, 0.076, 0.9046], ["O", "2i", 0.4263, 0.7005, 0.2944], ["O", "2i", 0.4273, 0.6835, 0.7783], ["O", "2i", 0.476, 0.1161, 0.4106]], "relaxed_in": "r²SCAN", "starting_structure": "a guess, made by putting other elements into another crystal's structure, and relaxing or resizing it with learned potentials"}, "ground_state": {"method": "r²SCAN", "program": "our DFT code", "energy_above_hull_meV_per_atom": 10, "magnetic_order": "none"}, "notes_on_the_results": {"notes": ["Charges from +2 to −4 were calculated, in a supercell of 114 atoms whose images lie 9.7 Å apart. There, at one mean-value k-point, away from Γ, VASP relaxed 19 defect structures with PBEsol, and then, with r²SCAN, the best at each charge that the defect held. A relaxation stops, often at its first step in the second functional, once it is predicted to gain under 4 meV more in the first or 8 meV in the second, and that gain is counted. One that runs out of steps may have up to 50 meV left. The size correction (after Kumagai and Oba) uses a static permittivity of 17 to 21 by axis. Of three sites it is on the one that is lowest at a charge of +2, by 0.27 and 0.67 eV in PBEsol. Its other charges were started only there, and on another site its levels may differ. Of the twelve sites that O has, only three were calculated.", "Aligned by the mean electrostatic potential, HSE06's valence-band top lies 0.73 eV below r²SCAN's, and its conduction-band bottom 0.34 eV above r²SCAN's, whose gap is 5.05 eV with the supercell's settings. These values leave out spin–orbit coupling, which hardly changes the ground state's gap. Unless it is said below, a deep level stays put while those edges move, so its depth changes by that edge's shift.", "The formation energies and levels are from single points in our DFT code with r²SCAN, at the same k-point, on the structures that VASP relaxed: the perfect cell's and the defect's at charges of +2, +1, 0, −1, −2, −3 and −4. The elements' energies are our DFT code's too, as the chemical potentials are. The structures, the spins, the orbitals that decide which states count and the relaxation that follows a capture are VASP's. So are r²SCAN's own gap and band edges above, and the energy by which the perfect crystal traps a carrier, which therefore compares only roughly with the energies here.", "At a charge of +2, its 2 nearest Hf (at first 2.08 to 2.19 Å away) move by 0.1 to 0.5 Å outwards, and its 2 nearest Y (at first 2.23 to 2.37 Å away) move about 0.1 Å outwards. At a charge of +1, with one unpaired electron and 71% of the atoms' spin on two Y and two Hf, its 2 nearest Hf (at first 2.08 to 2.19 Å away) move by up to 0.4 Å outwards, and its 2 nearest Y (at first 2.23 to 2.37 Å away) move by under 0.05 Å on average. At a charge of 0, its 2 nearest Hf (at first 2.08 to 2.19 Å away) move by under 0.05 Å on average, and its 2 nearest Y (at first 2.23 to 2.37 Å away) move about 0.05 Å inwards. At a charge of −3, with one unpaired electron and 43% of the atoms' spin on two Hf, its 2 nearest Hf (at first 2.08 to 2.19 Å away) move by up to 0.3 Å inwards, and its 2 nearest Y (at first 2.23 to 2.37 Å away) move about 0.1 Å inwards. At a charge of −4, its 2 nearest Hf (at first 2.08 to 2.19 Å away) move by up to 0.3 Å inwards, and its 2 nearest Y (at first 2.23 to 2.37 Å away) move about 0.1 Å inwards.", "At a charge of +1 the defect can capture a hole from the valence-band top, which frees 3.82 eV. The energy that the atoms then give to phonons is too sensitive to the small forces that were left on the initial structure, so it isn't given, and nor is what follows from it. Any error in HSE06's gap passes into these energies. The hole is taken from its band's edge, though by this method it first traps itself in this crystal, by 0.72 eV, which would lower the zero-phonon line by as much.", "At a charge of −3 or −4 the defect has more electrons than its kind usually holds. The extra electrons may be trapped on the host's atoms beside it, and no run shows whether they would be lower if trapped far away.", "A charge more negative than −2 would be unusual for this defect, and isn't counted. Whether a charge more negative than 0 is stable isn't known, since that turns on an energy that this method can't give.", "These numbers aren't settled, and are only for information. With the Fermi level at the valence-band top, the formation energy came out at 6.46 eV at a charge of −1, 11.86 eV at −2, 17.20 eV at −3 and 22.74 eV at −4. Counted from the valence-band top, the runs put the level (0/−3) at 5.38 eV and the level (−3/−4) at 5.54 eV.", "O₂ is taken as no richer than at 1000 K and 1 bar, and all else is at 0 K. With the Fermi level less than 3.49 eV above the valence-band top its energy is below zero, so it would form until it had pushed the Fermi level back.", "HSE06 often makes so wide a gap too narrow, by a few tenths of an eV or, in the widest, by over 2 eV, so levels may lie further from one edge or both than is given, and one just inside the true gap may be missed. The edges' error also passes into the formation energies of charged states, and of those with a shallow or localised carrier.", "The remaining notes are on the crystal's structure and ground state.", "The crystal lies 10 meV per atom above another structure of this formula, one from our own calculations in space group P-1 too but with its atoms arranged differently."]}, "run_times": {"this_property": ["Our DFT code, r²SCAN single point (38 atoms, 24 k-points): 10 s on 16 vCPUs (AMD EPYC).", "Our DFT code, HSE06 single point with band energies (38 atoms, 12 k-points, bands at 6 k-points): 7.8 min on 16 vCPUs (AMD EPYC).", "Our DFT code, r²SCAN single point with band energies (38 atoms, 50 k-points, bands at 4 k-points): 20 s on 16 vCPUs (Intel Xeon).", "Our DFT code, r²SCAN DFPT Γ-point phonons, permittivity and Born charges with their ground state (38 atoms, 24 k-points, further k-points of its own for the field's response): 3.6 min on 16 vCPUs (AMD EPYC).", "pydefect, finite-size charge corrections, 26 runs: 2 to 4 s each on 4 vCPUs (AMD EPYC), summing to 76 s.", "Our DFT code, r²SCAN single point, 8 runs (1 k-point): from 69 s (114 atoms) to 6.6 min (113 atoms, spin-polarised, charged cell) on 4 vCPUs (Intel Xeon), summing to 27 min.", "Its runs, timed or not, include those on the perfect crystal, and any on an element, but not those behind its hull of competing phases."]}}